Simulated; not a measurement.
{"formula": "LiAgBr3", "space_group": "Cc", "property": "Bader charges", "method": {"name": "r²SCAN+rVV10, with Bader's analysis of the density", "program": "our DFT code", "known_error": "In our tests on over 100 crystals, our DFT code's and VASP's mean charges of an element differed by 0.01 e in the median, and by about 0.3 e at most, in perchlorates, where our DFT code's match a calculation with all the electrons."}, "notes": ["A Bader charge is not an oxidation state: in a salt it's usually smaller, and in an alloy it also counts how the atoms share the space.", "Our own script averages the atoms' charges, and gives any maximum of the density on a bond between two like atoms of a non-metal or metalloid to those atoms.", "Electrons between the atoms, as in an electride, count as an atom's unless the density has a maximum there."], "caution": "The crystal's structure or ground state is in some doubt; see the notes after the results.", "structure": {"cell": {"a": 11.355, "b": 6.969, "c": 7.209, "beta": 120.19}, "sites": [["Li", "4a", 0, 0.2405, 0], ["Ag", "4a", 0.1831, 0.25, 0.5569], ["Br", "4a", 0.0957, 0.4238, 0.7816], ["Br", "4a", 0.2534, 0.0993, 0.2959], ["Br", "4a", 0.4344, 0.3936, 0.7959]], "relaxed_in": "r²SCAN+rVV10", "starting_structure": "a calculated one from the Alexandria database"}, "values": {"mean_charges_e": {"Li": 0.91, "Ag": 0.66, "Br": -0.52}, "mean_basin_volumes_Å3": {"Li": 3.9, "Ag": 17.3, "Br": 34.0}}, "ground_state": {"method": "r²SCAN+rVV10", "program": "our DFT code", "energy_above_hull_meV_per_atom": 34, "magnetic_order": "none"}, "notes_on_the_results": {"notes": ["The remaining notes are on the crystal's structure and ground state.", "By the formula's charges, there are holes on its Ag or its anions, which r²SCAN+rVV10 may spread too far. So the real crystal may have moments or a gap, as most other salts with such holes do in our calculations."]}, "run_times": {"this_property": ["Our DFT code, r²SCAN+rVV10 single point with Bader charges (10 atoms, 392 k-points): 10 s on 16 vCPUs (AMD EPYC)."]}}